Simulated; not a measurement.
{"formula": "ZrOSe", "space_group": "P2_13", "property": "shifts of the vibrations at Γ with pressure", "method": {"name": "harmonic modes at Γ, from force constants by perturbation theory in r²SCAN, in cells with 2% less and more volume, with the shape and atoms relaxed", "program": "The DFT code, with our own scripts for the modes and their slopes", "known_error": "In our tests on 14 insulators without moments, half of 62 measured slopes, all under 10 cm⁻¹ per GPa, were met within 0.4, and nine in ten within 1.1."}, "notes": ["A Grüneisen parameter is −d ln ν/d ln V, and a slope is that times the frequency over the bulk modulus, both at zero pressure and 0 K.", "In our tests, two codes' Grüneisen parameters differed by up to 0.15 for lines above 170 cm⁻¹, and mostly by up to 0.4 for those from 90 to 150, and none under 90 was compared. For a line near 90 cm⁻¹ that pressure softens fast, they were −5.9 and −4.4.", "Polar modes are taken at their transverse frequencies.", "The remaining notes are on the crystal's structure and ground state.", "The gap in r²SCAN is typically 20 to 30% too narrow, by our tests."], "structure": {"cell": {"a": 5.845}, "sites": [["Zr", "4a", 0.0779, 0.0779, 0.0779], ["O", "4a", 0.6504, 0.6504, 0.6504], ["Se", "4a", 0.3413, 0.3413, 0.3413]], "relaxed_in": "r²SCAN", "starting_structure": "a calculated one from the Materials Project"}, "values": {"highest_mode_slope_cm-1_per_GPa": 6.3, "highest_mode_gruneisen_parameter": 1.62, "least_gruneisen_parameter_of_modes_from_50_cm-1": 0.09, "modes": [{"frequency_cm-1": 136, "symmetry": "E", "allowed_in": "Raman", "gruneisen_parameter": 0.8, "slope_cm-1_per_GPa": 0.8, "kinetic_energy_and_motion": "Zr 89%"}, {"frequency_cm-1": 145, "symmetry": "A", "allowed_in": "Raman", "gruneisen_parameter": 1.4, "slope_cm-1_per_GPa": 1.5, "kinetic_energy_and_motion": "Se 49%, Zr 49%"}, {"frequency_cm-1": 149, "symmetry": "T", "allowed_in": "Raman and infrared", "gruneisen_parameter": 1.4, "slope_cm-1_per_GPa": 1.5, "kinetic_energy_and_motion": "Se 52%, Zr 47%"}, {"frequency_cm-1": 155, "symmetry": "E", "allowed_in": "Raman", "gruneisen_parameter": 2.0, "slope_cm-1_per_GPa": 2.4, "kinetic_energy_and_motion": "Se 94%"}, {"frequency_cm-1": 166, "symmetry": "T", "allowed_in": "Raman and infrared", "gruneisen_parameter": 1.7, "slope_cm-1_per_GPa": 2.1, "kinetic_energy_and_motion": "Se 90%"}, {"frequency_cm-1": 170, "symmetry": "T", "allowed_in": "Raman and infrared", "gruneisen_parameter": 1.56, "slope_cm-1_per_GPa": 2.0, "kinetic_energy_and_motion": "Se 62%, Zr 33%"}, {"frequency_cm-1": 211, "symmetry": "A", "allowed_in": "Raman", "gruneisen_parameter": 0.45, "slope_cm-1_per_GPa": 0.7, "kinetic_energy_and_motion": "Zr 51%, Se 49%"}, {"frequency_cm-1": 225, "symmetry": "T", "allowed_in": "Raman and infrared", "gruneisen_parameter": 0.91, "slope_cm-1_per_GPa": 1.5, "kinetic_energy_and_motion": "Zr 65%, Se 34%"}, {"frequency_cm-1": 253, "symmetry": "T", "allowed_in": "Raman and infrared", "gruneisen_parameter": 0.88, "slope_cm-1_per_GPa": 1.7, "kinetic_energy_and_motion": "Zr 76%, O 18%"}, {"frequency_cm-1": 289, "symmetry": "A", "allowed_in": "Raman", "gruneisen_parameter": 0.09, "slope_cm-1_per_GPa": 0.2, "kinetic_energy_and_motion": "O 98%"}, {"frequency_cm-1": 326, "symmetry": "T", "allowed_in": "Raman and infrared", "gruneisen_parameter": 0.48, "slope_cm-1_per_GPa": 1.2, "kinetic_energy_and_motion": "O 71%, Zr 18%"}, {"frequency_cm-1": 442, "symmetry": "E", "allowed_in": "Raman", "gruneisen_parameter": 2.18, "slope_cm-1_per_GPa": 7.2, "kinetic_energy_and_motion": "O 93%; stretches Zr–O"}, {"frequency_cm-1": 452, "symmetry": "T", "allowed_in": "Raman and infrared", "gruneisen_parameter": 2.05, "slope_cm-1_per_GPa": 7.0, "kinetic_energy_and_motion": "O 93%; stretches Zr–O"}, {"frequency_cm-1": 521, "symmetry": "T", "allowed_in": "Raman and infrared", "gruneisen_parameter": 1.62, "slope_cm-1_per_GPa": 6.3, "kinetic_energy_and_motion": "O 96%; stretches Zr–O"}], "bulk_modulus_GPa": 133}, "ground_state": {"method": "r²SCAN", "program": "dft", "energy_above_hull_meV_per_atom": 34, "magnetic_order": "none"}, "notes_on_the_results": {"notes": ["A separate calculation of its harmonic spectrum, by frozen waves, found no imaginary mode at its own wavevectors.", "The remaining notes are on the crystal's structure and ground state.", "An estimate puts this formula's other structure higher. It rests on a stored DFT result in the DFT code's r²SCAN+rVV10, shifted by a fit to the scale of the DFT code's r²SCAN. Only the shift depends on a structure that a learned potential relaxed."]}, "run_times": {"this_property": ["r²SCAN relaxation in a fixed cell, 3 runs (12 atoms, 250 k-points): from 12 s (2 steps) to 15 s (4 steps) on 16 vCPUs (AMD EPYC), summing to 41 s.", "r²SCAN DFPT Γ-point phonons with their ground state, 3 runs (12 atoms, 5×5×5 k-mesh): 16 to 37 s each on 16 vCPUs, summing to 82 s.", "Together these used 33 vCPU-minutes."]}}